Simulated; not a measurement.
{"reaction": "[In(H₂O)₆]³⁺ + C₃H₂O₄²⁻ ⇌ [In(C₃H₂O₄)(H₂O)₄]⁺ + 2 H₂O", "what": "Binding of C₃H₂O₄²⁻, to give In(III) with 1 × malonate, at a net charge of +1", "ligand": {"name": "malonate", "as_a_neutral_molecule": "C₃H₄O₄", "SMILES_without_its_movable_protons,_and_with_its_donors_numbered": "[O-:1]C(=[O:2])CC([O-:3])=[O:4]"}, "about": "An equilibrium in water at 25 °C and infinite dilution, of the sort that decides what wet etches, cleans and polishes dissolve and keep in solution. A complex here has one central atom, and is given in its lowest form found, with whatever number of bound waters that has. Ions and ligands are crossed to fill series, so many of these species would really precipitate, polymerise or react further, or form too slowly to be seen, and none of that is considered.", "series": ["Binding of C₃H₂O₄²⁻, to give M(III) with 1 × malonate, at a net charge of +1", "Binding of L, with a charge of −2, to give In(III) with 1 × L, at a net charge of +1", "Binding of C₃H₂O₄²⁻, to give In(III) with n × malonate, at a net charge of +3 − 2n"], "method": {"solvent": "There are two models of the water, both inside a continuum. The fuller one gives each solute 12 explicit outer waters, beyond any that are bound to its centre. The other has no outer waters. The continuum has no hydrogen bonds, and hydrates small or highly charged ions too weakly, so without outer waters a reaction that neutralises charge is often too favourable by many powers of ten.", "structures": "The learned potential OrbMol-v2, with a cheap continuum and corrections from DFT, searched the number of bound waters, the donors, the protons' places, the shape and the conformation. The lowest forms were then relaxed in B3LYP-D4 by PySCF, in C-PCM water with SMD's radii, with def2-SVP on H to F, def2-TZVP on heavier atoms (less the main groups' f functions), and diffuse functions on N, chalcogens and halogens. They were ranked by their free energy in ωB97M-V, the main method, less 8 kJ/mol for each bound water, which is our estimate of its gain from outer waters. The lowest was given outer waters, as were any close second and any likely form with one or two more bound waters, which may last only among outer ones. The lowest of those was then taken, by that method and the potential's vibrations, or by DFT's own where those were in doubt. It's used in every method. The model with no outer waters uses the form from which that cluster was begun, which needn't be its own lowest. Except under its clusters, a species is described below as it is with no outer waters.", "outer_waters": "The learned potential searched about 250 arrangements of the outer waters on that form, and B3LYP-D4 relaxed the whole of the likeliest cluster in which the solute keeps its protons and ligands. Its vibrations are from one-sided differences of DFT's forces, less the potential's estimate of their anharmonic error. A solute X has the chemical potential of X(H₂O)₁₂, less that of (H₂O)₁₂ at a twelfth of the liquid's concentration. One minimum so stands for the liquid's many arrangements. Bound waters may come off as it relaxes, which leaves more than 12 outer ones, and those further ones are subtracted at water's own chemical potential. The solute's conformation isn't searched again among the waters, so it may keep an inner hydrogen bond that they would really open. A free ligand, or an ion with only water's ligands, usually has the mean of two or three independent searches. Any CCSD(T) value with outer waters is ωB97M-V's, plus what CCSD(T) changes in the reaction without them, in which each proton is for this counted as H₃O⁺ less H₂O. There is none if a species has another form among the waters.", "free_energies": "All methods share the terms for nuclear motion: a rigid rotor with B3LYP-D4's unscaled harmonic vibrations, from differences of its forces, with Grimme's free-rotor entropy for modes under about 100 cm⁻¹. Small imaginary wavenumbers, which waters' nearly free turns often give, count as real. The terms include the spin's multiplicity and the symmetry number, which for a complex and its clusters is that of its donors on the nearest ideal polyhedron, halved if it's chiral and its ligand isn't. A linear complex has the whole molecule's, if that is larger. Other forms, conformers and orbital degeneracy aren't counted. Solutes are at 1 mol/L, and water is the pure liquid.", "energies": "Final energies are single points by PySCF, in the def2-TZVPD basis with density fitting, in SMD's continuum of water at 25 °C, with SMD18's radii for Br and I and at least 2 Å for each metal. Elements past Kr have def2's scalar-relativistic core potentials, and there is no other relativity, no spin–orbit coupling and no counterpoise correction. The second continuum is C-PCM, with 1.2 times the van der Waals radii (1.32 Å for H, and at least 2.4 Å for metals) and no surface tensions. The values in a vacuum are on the same structures. There most ions with two or more negative charges don't bind their last electrons, which only the basis holds in. CCSD(T) is a composite estimate of its basis limit in a vacuum, with ωB97M-V's solvation energy added: Hartree–Fock in quadruple zeta, MP2's correlation extrapolated from triple and quadruple zeta (both by PySCF), and Psi4's DLPNO-CCSD(T) less its local MP2 in triple zeta, with its normal cut-offs, but for a tight one on pairs and looser ones on triples. The bases are jun-cc-pV(n+d)Z for H, B to F and Al to Cl, cc-pwCVnZ for the d block, and aug-cc-pwCVnZ less its highest diffuse shell for the heavier p block, with core potentials from Cu on. The d block's outer cores and the heavier p block's d shells are correlated, and other cores are frozen. On 14 small reactions of ours, the local approximation was 0.014 eV (0.6% of their mean size) from canonical CCSD(T) on average, and at most 0.04 eV (3%), and bound every complex a little too weakly.", "water": "With outer waters, a water molecule's chemical potential is the step from (H₂O)₁₂ to (H₂O)₁₃, by the means of about 16 searches of each. Without them, it's that of one molecule in the continuum, at 55.34 mol/L.", "properties": "Charges, spins and Wiberg's bond orders are of ωB97M-V's orbitals in SMD, in intrinsic atomic orbitals that are built on the free atoms' Hartree–Fock orbitals. The frontier levels are that calculation's too, where the lowest empty one is often a diffuse state, and the dipole is about the centre of mass.", "tests": "Of 464 species that were searched again with twice the starts, 13 came out over 14 kJ/mol lower with outer waters, which is 2.5 powers of ten in a constant, and 13 as much higher. The largest fall was 25 kJ/mol. Of 925 searches of outer waters on ions that had several, 1 ended over 25 kJ/mol above their middle one, or the lower of two. Such a stray is left out, but wouldn't be noticed in a complex with a ligand, which nearly always has only one. In 189 reactions with no outer waters, ωB97M-V/def2-QZVPPD was 2.9 kJ/mol from the main method on average (4.2% of their free energies' mean size). In 189 reactions with no outer waters, ωB97M-V by Psi4 was 0.9 kJ/mol from the main method on average (1.3% of their free energies' mean size).", "runs": "The runs below include those on rival forms, whose warnings needn't apply to the forms that are used."}, "results": [{"model": "with 12 outer waters", "equation": "[In(H₂O)₆]³⁺ + C₃H₂O₄²⁻ ⇌ [In(C₃H₂O₄)(H₂O)₄]⁺ + 2 H₂O", "known_error": "Against 553 binding constants that were measured, or follow from measured constants, ωB97M-V's values with 12 outer waters were 2.5 powers of ten off on average (50% of their mean size), with a mean error of +1.8. The other methods' average misses were: PBE0-D3(BJ) 3.3, r²SCAN-D4 2.9, CCSD(T) 2.5 (on 131). Between like-charged cases that differ only in the ion or the ligand, the 2741 changes were off by 67% of their measured mean size, and 92% of the 1754 of a power of ten or more had the right sign. Within one oxidation state, the 2708 changes were off by 67% of their measured mean size, and 92% of the 1736 of a power of ten or more had the right sign. The check of ωB97M-V, whose marks were 2 powers of ten, 50% and 85%, was missed. For the 172 with a ligand that we class, like this one, as binding by two donors, the mean error was +2.3, with a standard deviation of 1.8. For the 22 with this case's charges, the mean error was +1.6, with a standard deviation of 1.7. For the 17 with this ion, the mean error was +0.4, with a standard deviation of 2.4. For the 6 with this ligand, the mean error was +1.2, with a standard deviation of 2.1.", "scatter": "Independent searches of one solute's outer waters scatter by about 6 kJ/mol, which here is a standard deviation of about 1.4 in the value.", "log₁₀ K of binding": {"ωB97M-V": 8.6, "PBE0-D3(BJ)": 9.9, "r²SCAN-D4": 9.2, "CCSD(T)": 11.3}, "agreement": "The 4 methods agree in sign, and span 2.7, or 31% of ωB97M-V's value. They share the structures and the model of the water, whose errors aren't in that spread."}, {"model": "with no outer waters", "equation": "[In(H₂O)₆]³⁺ + C₃H₂O₄²⁻ ⇌ [In(C₃H₂O₄)(H₂O)₄]⁺ + 2 H₂O", "known_error": "Against 553 binding constants that were measured, or follow from measured constants, ωB97M-V's values with no outer waters were 9.3 powers of ten off on average (185% of their mean size), with a mean error of +9.3. The other methods' average misses were: PBE0-D3(BJ) 10.0, r²SCAN-D4 10.1, LC-ωPBE-D3(BJ) 10.4, CCSD(T) 9.1 (on 188). Between like-charged cases that differ only in the ion or the ligand, the 2741 changes were off by 121% of their measured mean size, and 93% of the 1754 of a power of ten or more had the right sign. Within one oxidation state, the 2708 changes were off by 120% of their measured mean size, and 93% of the 1736 of a power of ten or more had the right sign. The check of ωB97M-V, whose marks were 2 powers of ten, 50% and 85%, was missed. For the 172 with a ligand that we class, like this one, as binding by two donors, the mean error was +9.8, with a standard deviation of 4.6. For the 22 with this case's charges, the mean error was +14.4, with a standard deviation of 6.3. For the 17 with this ion, the mean error was +11.2, with a standard deviation of 5.1. For the 6 with this ligand, the mean error was +11.8, with a standard deviation of 3.9.", "log₁₀ K of binding": {"ωB97M-V": 20.6, "PBE0-D3(BJ)": 21.0, "r²SCAN-D4": 21.1, "LC-ωPBE-D3(BJ)": 21.0, "CCSD(T)": 23.4}, "agreement": "The 5 methods agree in sign, and span 2.8, or 14% of ωB97M-V's value. They share the structures and the model of the water, whose errors aren't in that spread.", "in_another_continuum": {"ωB97M-V in C-PCM": 33.4}}], "free_energy's_parts_kJ_per_mol": {"ωB97M-V energy in a vacuum": -2381.7, "ωB97M-V SMD solvation": 2266.6, "B3LYP-D4 nuclear motion, with spin and symmetry": -2.5, "total with no outer waters": -117.6, "ωB97M-V change to the model with outer waters": 68.8, "total with 12 outer waters": -48.8}, "species": [{"species": "[In(H₂O)₆]³⁺", "spin": "singlet", "coordination_number": 6, "shape": "octahedral", "bonds_to_the_centre": [{"donor": "H₂O", "B3LYP-D4_lengths_Å": [2.191, 2.192, 2.193, 2.193, 2.197, 2.199], "ωB97M-V_bond_orders": [0.33, 0.33, 0.33, 0.33, 0.33, 0.33]}], "ωB97M-V_charges_e": {"In": 1.79, "H₂O, on average": 0.2}, "most_positive_proton": {"on": "O", "ωB97M-V_charge_e": 0.451, "B3LYP-D4_bond_length_Å": 0.974}, "ωB97M-V_levels_eV": {"highest filled": -13.05, "lowest empty": -0.287}, "ωB97M-V_dipole_D": 6.04, "ωB97M-V_SMD_solvation_energy_kJ_per_mol": -1974.4, "CCSD_T1_diagnostic": 0.0109, "B3LYP-D4_zero_point_energy_kJ_per_mol": 389.9, "symmetry_number": 24, "searched": {"relaxations by the learned potential": 264, "constitutions ranked by DFT": 9, "forms that DFT began to relax": 6}, "other_forms": [{"form": "[In(H₂O)₇]³⁺", "spin": "singlet", "shape": "capped trigonal prismatic", "donors": {"H₂O": 7}, "free_energy_above_it_with_no_outer_waters_kJ_per_mol": {"ωB97M-V": 15.3, "PBE0-D3(BJ)": 21.7, "r²SCAN-D4": 11.4, "LC-ωPBE-D3(BJ)": 23.9}}, {"form": "[In(H₂O)₈]³⁺", "spin": "singlet", "shape": "square antiprismatic", "donors": {"H₂O": 8}, "free_energy_above_it_with_no_outer_waters_kJ_per_mol": {"ωB97M-V": 23.5, "PBE0-D3(BJ)": 35.5, "r²SCAN-D4": 18.6, "LC-ωPBE-D3(BJ)": 40.1}}], "forms_compared_with_outer_waters": {"about": "Each is from its own search, and as DFT left it. Their free energies are by ωB97M-V and the learned potential's vibrations, and are unsure by about 10 kJ/mol. ", "forms": [{"form": "[In(H₂O)₆]³⁺", "spin": "singlet", "shape": "octahedral", "donors": {"H₂O": 6}, "free_energy_kJ_per_mol": 0}, {"form": "[In(H₂O)₈]³⁺", "spin": "singlet", "shape": "dodecahedral", "donors": {"H₂O": 8}}]}, "its_clusters_with_outer_waters": [{"hydrogen_bonds_given_to_the_outer_waters": 12, "hydrogen_bonds_taken_from_them": 3, "ωB97M-V_charge_on_them_e": 0.91, "B3LYP-D4_bonds_to_the_centre_Å": {"H₂O": [2.196, 2.199, 2.2, 2.203, 2.204, 2.215]}, "ωB97M-V_chemical_potential_less_that_with_no_outer_waters_kJ_per_mol": -68.6}, {"hydrogen_bonds_given_to_the_outer_waters": 12, "hydrogen_bonds_taken_from_them": 2, "ωB97M-V_charge_on_them_e": 0.98, "B3LYP-D4_bonds_to_the_centre_Å": {"H₂O": [2.168, 2.185, 2.198, 2.198, 2.219, 2.233]}, "ωB97M-V_chemical_potential_less_that_with_no_outer_waters_kJ_per_mol": -74.7}]}, {"species": "C₃H₂O₄²⁻", "spin": "singlet", "ωB97M-V_most_negative_donor's_charge_e": -0.79, "ωB97M-V_levels_eV": {"highest filled": -9.178, "lowest empty": 1.145}, "ωB97M-V_dipole_D": 4.65, "ωB97M-V_SMD_solvation_energy_kJ_per_mol": -908.0, "CCSD_T1_diagnostic": 0.0183, "B3LYP-D4_zero_point_energy_kJ_per_mol": 134.9, "symmetry_number": 1, "searched": {"relaxations by the learned potential": 176, "constitutions ranked by DFT": 1, "forms that DFT began to relax": 2}, "its_clusters_with_outer_waters": [{"hydrogen_bonds_given_to_the_outer_waters": 0, "hydrogen_bonds_taken_from_them": 9, "ωB97M-V_charge_on_them_e": -0.65, "ωB97M-V_chemical_potential_less_that_with_no_outer_waters_kJ_per_mol": -29.5}, {"hydrogen_bonds_given_to_the_outer_waters": 0, "hydrogen_bonds_taken_from_them": 9, "ωB97M-V_charge_on_them_e": -0.65, "ωB97M-V_chemical_potential_less_that_with_no_outer_waters_kJ_per_mol": -34.2}, {"hydrogen_bonds_given_to_the_outer_waters": 0, "hydrogen_bonds_taken_from_them": 9, "ωB97M-V_charge_on_them_e": -0.63, "ωB97M-V_chemical_potential_less_that_with_no_outer_waters_kJ_per_mol": -34.3}]}, {"species": "[In(C₃H₂O₄)(H₂O)₄]⁺", "spin": "singlet", "coordination_number": 6, "shape": "octahedral", "opposite_each_other": ["H₂O and H₂O", "H₂O and carboxyl O of C₃H₂O₄", "H₂O and carboxyl O of C₃H₂O₄"], "bonds_to_the_centre": [{"donor": "carboxyl O of C₃H₂O₄", "B3LYP-D4_lengths_Å": [2.12, 2.121], "ωB97M-V_bond_orders": [0.41, 0.41]}, {"donor": "H₂O", "B3LYP-D4_lengths_Å": [2.217, 2.219, 2.235, 2.238], "ωB97M-V_bond_orders": [0.3, 0.3, 0.3, 0.29]}], "ωB97M-V_charges_e": {"In": 1.67, "C₃H₂O₄": -1.41, "H₂O, on average": 0.19}, "most_positive_proton": {"on": "O", "ωB97M-V_charge_e": 0.446, "B3LYP-D4_bond_length_Å": 0.973}, "ωB97M-V_levels_eV": {"highest filled": -10.126, "lowest empty": 0.076}, "ωB97M-V_dipole_D": 23.46, "ωB97M-V_SMD_solvation_energy_kJ_per_mol": -554.2, "CCSD_T1_diagnostic": 0.0152, "B3LYP-D4_zero_point_energy_kJ_per_mol": 405.2, "symmetry_number": 2, "searched": {"relaxations by the learned potential": 660, "constitutions ranked by DFT": 81, "forms that DFT began to relax": 20}, "other_forms": [{"form": "[In(C₃H₂O₄)(H₂O)₅]⁺", "spin": "singlet", "shape": "capped trigonal prismatic", "donors": {"carboxyl O of C₃H₂O₄": 2, "H₂O": 5}, "free_energy_above_it_with_no_outer_waters_kJ_per_mol": {"ωB97M-V": 13.4, "PBE0-D3(BJ)": 20.0, "r²SCAN-D4": 10.9, "LC-ωPBE-D3(BJ)": 22.1}}, {"form": "[In(C₃H₃O₄)(OH)(H₂O)₄]⁺", "spin": "singlet", "shape": "octahedral", "donors": {"carboxyl O of C₃H₃O₄": 1, "H₂O": 4, "OH": 1}, "the_ligands'_movable_protons_are_on": {"carboxyl O": 1}, "free_energy_above_it_with_no_outer_waters_kJ_per_mol": {"ωB97M-V": 15.3, "PBE0-D3(BJ)": 14.7, "r²SCAN-D4": 10.9, "LC-ωPBE-D3(BJ)": 21.0}}], "B3LYP-D4_harmonic_wavenumbers_cm⁻¹": "40 63 65 82 94 105 116 120 133 143 146 150 166 173 180 196 264 303 349 352 354 380 416 459 485 495 510 512 573 653 656 670 684 693 728 826 941 973 975 1166 1299 1309 1391 1420 1581 1583 1584 1594 1631 1659 3064 3168 3722 3723 3725 3728 3795 3796 3796 3799", "B3LYP-D4_atoms_Å": "In 0.000 0.000 0.000; O -1.710 -0.283 1.221; C -2.871 -0.685 0.802; O -3.769 -1.007 1.585; C -3.144 -0.704 -0.703; C -2.162 -1.465 -1.594; O -0.896 -1.186 -1.513; O -2.594 -2.293 -2.401; H -4.152 -1.096 -0.873; H -3.125 0.348 -1.039; O 1.053 1.194 1.546; O 1.839 0.145 -1.231; O 1.067 -1.713 0.968; O -0.622 2.000 -0.778; H 1.300 0.694 2.344; H 0.559 1.973 1.858; H 1.697 0.465 -2.139; H 2.534 0.710 -0.850; H 1.396 -2.382 0.342; H 0.513 -2.198 1.604; H -1.515 2.018 -1.166; H -0.030 2.362 -1.460", "forms_compared_with_outer_waters": {"about": "Each is from its own search, and as DFT left it. Their free energies are by ωB97M-V and the learned potential's vibrations, and are unsure by about 10 kJ/mol. ", "forms": [{"form": "[In(C₃H₂O₄)(H₂O)₄]⁺", "spin": "singlet", "shape": "octahedral", "donors": {"carboxyl O of C₃H₂O₄": 2, "H₂O": 4}, "free_energy_kJ_per_mol": 0}, {"form": "[In(C₃H₂O₄)(H₂O)₅]⁺", "spin": "singlet", "shape": "pentagonal bipyramidal", "donors": {"carboxyl O of C₃H₂O₄": 2, "H₂O": 5}, "free_energy_kJ_per_mol": 15}]}, "its_clusters_with_outer_waters": [{"hydrogen_bonds_given_to_the_outer_waters": 8, "hydrogen_bonds_taken_from_them": 4, "ωB97M-V_charge_on_them_e": 0.45, "B3LYP-D4_bonds_to_the_centre_Å": {"carboxyl O of C₃H₂O₄": [2.144, 2.167], "H₂O": [2.179, 2.191, 2.22, 2.221]}, "ωB97M-V_chemical_potential_less_that_with_no_outer_waters_kJ_per_mol": -53.6}], "the_first_cluster's_B3LYP-D4_atoms_Å": "In 0.000 0.000 0.000; O -1.779 -0.322 1.153; C -2.958 -0.515 0.676; O -3.847 -1.089 1.330; C -3.282 0.015 -0.717; C -2.443 -0.541 -1.866; O -1.157 -0.555 -1.746; O -3.020 -0.927 -2.894; H -4.340 -0.158 -0.937; H -3.098 1.103 -0.701; O 0.978 0.762 1.843; O 1.935 0.125 -1.019; O 0.438 -2.113 0.307; O -0.466 2.124 -0.444; H 1.215 0.071 2.540; H 1.799 1.253 1.600; H 1.928 0.535 -1.931; H 2.529 0.710 -0.488; H 1.317 -2.466 -0.017; H 0.237 -2.492 1.206; H -0.647 2.589 0.416; H 0.299 2.603 -0.866; O -2.791 -2.632 3.335; H -3.186 -2.027 2.657; H -2.898 -2.169 4.179; O 1.459 -1.043 3.678; H 0.895 -1.812 3.413; H 2.369 -1.379 3.672; O 2.031 1.251 -3.447; H 2.909 0.869 -3.693; H 1.374 0.616 -3.821; O 2.687 -3.086 -0.711; H 2.685 -2.810 -1.662; H 3.482 -2.681 -0.333; O 1.685 3.273 -1.591; H 1.626 4.175 -1.942; H 1.839 2.681 -2.364; O 3.004 2.077 0.535; H 2.670 2.718 -0.134; H 3.923 2.318 0.721; O -1.880 -1.539 -5.330; H -2.232 -0.892 -5.961; H -2.313 -1.318 -4.469; O -0.187 -3.016 2.751; H -1.149 -2.883 2.978; H 0.015 -3.941 2.958; O 2.635 -2.326 -3.360; H 2.709 -3.095 -3.944; H 1.781 -1.881 -3.611; O 0.413 -0.883 -3.946; H -0.249 -1.118 -4.636; H -0.140 -0.800 -3.131; O -0.826 2.944 2.097; H -0.404 3.770 2.381; H -0.183 2.239 2.320; O 4.308 -0.203 -3.989; H 4.993 -0.111 -3.311; H 3.820 -1.028 -3.753"}], "run_times": ["a search by a learned potential (OrbMol-v2, with a cheap continuum), with single points by B3LYP-D4 in C-PCM water in PySCF, 3 runs (3 to 25 atoms): 18 to 179 s each on 8 vCPUs (AMD EPYC).", "relaxation of the likeliest forms by B3LYP-D4 in C-PCM water, in PySCF, 3 runs (19 to 25 atoms): 99 to 932 s each on 8 vCPUs (AMD EPYC, Intel Xeon).", "a search by a learned potential (OrbMol-v2, with a cheap continuum), with single points and forces by B3LYP-D4 in C-PCM water in PySCF (25 atoms): 411 s on 8 vCPUs (AMD EPYC).", "relaxation of the likeliest forms by B3LYP-D4 in C-PCM water, in PySCF, 2 runs (3 to 9 atoms): 17 to 71 s each on 4 vCPUs (AMD EPYC).", "vibrations by B3LYP-D4 in C-PCM water, in PySCF, 2 runs (3 to 9 atoms): 5 to 139 s each on 4 vCPUs (AMD EPYC).", "def2-TZVPD single points in PySCF, in four functionals in SMD water, and in ωB97M-V also in C-PCM and a vacuum, 10 runs (3 to 25 atoms): 11 to 991 s each on 4 vCPUs (AMD EPYC, Intel Xeon).", "vibrations by B3LYP-D4 in C-PCM water, in PySCF, 6 runs (19 to 25 atoms): 238 to 1,148 s each on 16 vCPUs (AMD EPYC, Intel Xeon).", "a search of outer waters by a learned potential (OrbMol-v2, with a cheap continuum), 9 runs (45 to 61 atoms): 778 to 1,316 s each on 32 vCPUs (AMD EPYC, Intel Xeon).", "relaxation with outer waters by B3LYP-D4 in C-PCM water, in PySCF, 8 runs (45 to 61 atoms): 725 to 1,228 s each on 16 vCPUs (AMD EPYC, Intel Xeon).", "def2-TZVPD single points in PySCF, in three functionals in SMD water, 5 runs (45 to 55 atoms): 601 to 1,727 s each on 16 vCPUs (AMD EPYC).", "def2-TZVPD single points in PySCF, in three functionals in SMD water, 4 runs (58 to 61 atoms): 846 to 1,277 s each on 32 vCPUs (AMD EPYC, Intel Xeon).", "vibrations with outer waters by B3LYP-D4 in C-PCM water, in PySCF, 10 runs (45 to 58 atoms): 1,426 to 2,340 s each on 32 vCPUs (AMD EPYC, Intel Xeon).", "a search by a learned potential (OrbMol-v2, with a cheap continuum), with single points by B3LYP-D4 in C-PCM water in PySCF (25 atoms): 407 s on 16 vCPUs (AMD EPYC).", "a search by a learned potential (OrbMol-v2, with a cheap continuum), with single points and forces by B3LYP-D4 in C-PCM water in PySCF, 2 runs (28 atoms): 647 to 723 s each on 16 vCPUs (AMD EPYC).", "relaxation of the likeliest forms by B3LYP-D4 in C-PCM water, in PySCF, 2 runs (28 atoms): 927 to 1,358 s each on 16 vCPUs (AMD EPYC, Intel Xeon).", "def2-TZVPD single points in PySCF, in four functionals in SMD water, and in ωB97M-V also in C-PCM and a vacuum, 7 runs (25 to 28 atoms): 436 to 943 s each on 8 vCPUs (AMD EPYC, Intel Xeon).", "relaxation with outer waters by B3LYP-D4 in C-PCM water, in PySCF (61 atoms): 805 s on 32 vCPUs (AMD EPYC)."]}